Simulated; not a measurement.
{"formula": "Ni7PtSi8", "space_group": "P-1", "property": "Bader charges", "method": {"name": "r²SCAN, with Bader's analysis of the density", "program": "our DFT code", "known_error": "In our tests on over 100 crystals, our DFT code's and VASP's mean charges of an element differed by 0.01 e in the median, and by about 0.3 e at most, in perchlorates, where our DFT code's match a calculation with all the electrons."}, "notes": ["Sites are numbered by element in the order of the structure's list, and are given only where an element's atoms differ by 0.05 e or more.", "A Bader charge is not an oxidation state: in a salt it's usually smaller, and in an alloy it also counts how the atoms share the space.", "Our own script averages the atoms' charges, and gives any maximum of the density on a bond between two like atoms of a non-metal or metalloid to those atoms.", "Electrons between the atoms, as in an electride, count as an atom's unless the density has a maximum there.", "The values leave out spin–orbit coupling."], "structure": {"cell": {"a": 7.656, "b": 7.673, "c": 8.5, "alpha": 114.29, "beta": 114.22, "gamma": 95.03}, "sites": [["Ni", "2i", 0.0292, 0.3394, 0.3762], ["Ni", "2i", 0.1637, 0.9691, 0.6253], ["Ni", "2i", 0.2244, 0.914, 0.1265], ["Ni", "2i", 0.279, 0.5909, 0.8706], ["Ni", "2i", 0.3424, 0.53, 0.3794], ["Ni", "2i", 0.4132, 0.2199, 0.1277], ["Ni", "2i", 0.4682, 0.1573, 0.6195], ["Pt", "2i", 0.0911, 0.2807, 0.8744], ["Si", "2i", 0.066, 0.6376, 0.386], ["Si", "2i", 0.1123, 0.1903, 0.1305], ["Si", "2i", 0.1407, 0.067, 0.3815], ["Si", "2i", 0.2114, 0.6211, 0.1369], ["Si", "2i", 0.3071, 0.8889, 0.8759], ["Si", "2i", 0.3626, 0.4452, 0.6254], ["Si", "2i", 0.4018, 0.3054, 0.8744], ["Si", "2i", 0.4431, 0.8617, 0.6256]], "relaxed_in": "r²SCAN", "starting_structure": "an ordered model of a disordered alloy, made by putting other elements into a structure from the Materials Project or the Crystallography Open Database and relaxing it with the learned potential PET-OMat"}, "values": {"mean_charges_e": {"Ni": -0.45, "Pt": -1.63, "Si": 0.6}, "charges_of_unlike_sites_e": {"Ni1": -0.5, "Ni2": -0.43, "Ni3": -0.39, "Ni4": -0.43, "Ni5": -0.49, "Ni6": -0.42, "Ni7": -0.52, "Si1": 0.69, "Si2": 0.55, "Si3": 0.55, "Si4": 0.86, "Si5": 0.49, "Si6": 0.46, "Si7": 0.71, "Si8": 0.5}, "mean_basin_volumes_Å3": {"Ni": 12.0, "Pt": 20.0, "Si": 11.7}}, "ground_state": {"method": "r²SCAN", "program": "our DFT code", "energy_above_hull_meV_per_atom": 6, "magnetic_order": "none"}, "run_times": {"this_property": ["Our DFT code, r²SCAN single point with Bader charges (32 atoms, 294 k-points): 87 s on 16 vCPUs (AMD EPYC)."]}}